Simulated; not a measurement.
{"reaction": "[RuBr(H₂O)₅]²⁺ + Br⁻ ⇌ [RuBr₂(H₂O)₄]⁺ + H₂O", "what": "Binding of Br⁻, to give Ru(III) with 2 × bromide, at a net charge of +1", "ligand": {"name": "bromide", "as_a_neutral_molecule": "HBr", "SMILES_without_its_movable_protons,_and_with_its_donors_numbered": "[Br-:1]"}, "about": "An equilibrium in water at 25 °C and infinite dilution, of the sort that decides what wet etches, cleans and polishes dissolve and keep in solution. A complex here has one central atom, and is given in its lowest form found, with whatever number of bound waters that has. Ions and ligands are crossed to fill series, so many of these species would really precipitate, polymerise or react further, or form too slowly to be seen, and none of that is considered.", "series": ["Binding of Br⁻, to give M(III) with 2 × bromide, at a net charge of +1", "Binding of L, with a charge of −1, to give Ru(III) with 2 × L, at a net charge of +1", "Binding of Br⁻, to give Ru(III) with n × bromide, at a net charge of +3 − n"], "method": {"solvent": "There are two models of the water, both inside a continuum. The fuller one gives each solute 12 explicit outer waters, beyond any that are bound to its centre. The other has no outer waters. The continuum has no hydrogen bonds, and hydrates small or highly charged ions too weakly, so without outer waters a reaction that neutralises charge is often too favourable by many powers of ten.", "structures": "The learned potential OrbMol-v2, with a cheap continuum and corrections from DFT, searched the number of bound waters, the donors, the protons' places, the shape and the conformation. The lowest forms were then relaxed in B3LYP-D4 by PySCF, in C-PCM water with SMD's radii, with def2-SVP on H to F, def2-TZVP on heavier atoms (less the main groups' f functions), and diffuse functions on N, chalcogens and halogens. They were ranked by their free energy in ωB97M-V, the main method, less 8 kJ/mol for each bound water, which is our estimate of its gain from outer waters. The lowest was given outer waters, as were any close second and any likely form with one or two more bound waters, which may last only among outer ones. The lowest of those was then taken, by that method and the potential's vibrations, or by DFT's own where those were in doubt. It's used in every method. The model with no outer waters uses the form from which that cluster was begun, which needn't be its own lowest. Except under its clusters, a species is described below as it is with no outer waters.", "outer_waters": "The learned potential searched about 250 arrangements of the outer waters on that form, and B3LYP-D4 relaxed the whole of the likeliest cluster in which the solute keeps its protons and ligands. Its vibrations are from one-sided differences of DFT's forces, less the potential's estimate of their anharmonic error. A solute X has the chemical potential of X(H₂O)₁₂, less that of (H₂O)₁₂ at a twelfth of the liquid's concentration. One minimum so stands for the liquid's many arrangements. Bound waters may come off as it relaxes, which leaves more than 12 outer ones, and those further ones are subtracted at water's own chemical potential. The solute's conformation isn't searched again among the waters, so it may keep an inner hydrogen bond that they would really open. A free ligand, or an ion with only water's ligands, usually has the mean of two or three independent searches. Any CCSD(T) value with outer waters is ωB97M-V's, plus what CCSD(T) changes in the reaction without them, in which each proton is for this counted as H₃O⁺ less H₂O. There is none if a species has another form among the waters.", "free_energies": "All methods share the terms for nuclear motion: a rigid rotor with B3LYP-D4's unscaled harmonic vibrations, from differences of its forces, with Grimme's free-rotor entropy for modes under about 100 cm⁻¹. Small imaginary wavenumbers, which waters' nearly free turns often give, count as real. The terms include the spin's multiplicity and the symmetry number, which for a complex and its clusters is that of its donors on the nearest ideal polyhedron, halved if it's chiral and its ligand isn't. A linear complex has the whole molecule's, if that is larger. Other forms, conformers and orbital degeneracy aren't counted. Solutes are at 1 mol/L, and water is the pure liquid.", "energies": "Final energies are single points by PySCF, in the def2-TZVPD basis with density fitting, in SMD's continuum of water at 25 °C, with SMD18's radii for Br and I and at least 2 Å for each metal. Elements past Kr have def2's scalar-relativistic core potentials, and there is no other relativity, no spin–orbit coupling and no counterpoise correction. The second continuum is C-PCM, with 1.2 times the van der Waals radii (1.32 Å for H, and at least 2.4 Å for metals) and no surface tensions. The values in a vacuum are on the same structures. There most ions with two or more negative charges don't bind their last electrons, which only the basis holds in. Open shells are unrestricted. Several fillings of the centre's open shell were tried where its levels lie close.", "water": "With outer waters, a water molecule's chemical potential is the step from (H₂O)₁₂ to (H₂O)₁₃, by the means of about 16 searches of each. Without them, it's that of one molecule in the continuum, at 55.34 mol/L.", "properties": "Charges, spins and Wiberg's bond orders are of ωB97M-V's orbitals in SMD, in intrinsic atomic orbitals that are built on the free atoms' Hartree–Fock orbitals. The frontier levels are that calculation's too, where the lowest empty one is often a diffuse state, and the dipole is about the centre of mass.", "tests": "Of 464 species that were searched again with twice the starts, 13 came out over 14 kJ/mol lower with outer waters, which is 2.5 powers of ten in a constant, and 13 as much higher. The largest fall was 25 kJ/mol. Of 925 searches of outer waters on ions that had several, 1 ended over 25 kJ/mol above their middle one, or the lower of two. Such a stray is left out, but wouldn't be noticed in a complex with a ligand, which nearly always has only one. In 189 reactions with no outer waters, ωB97M-V/def2-QZVPPD was 2.9 kJ/mol from the main method on average (4.2% of their free energies' mean size). In 189 reactions with no outer waters, ωB97M-V by Psi4 was 0.9 kJ/mol from the main method on average (1.3% of their free energies' mean size).", "runs": "The runs below include those on rival forms, whose warnings needn't apply to the forms that are used."}, "results": [{"model": "with 12 outer waters", "equation": "[RuBr(H₂O)₅]²⁺ + Br⁻ ⇌ [RuBr₂(H₂O)₄]⁺ + H₂O", "known_error": "Against 553 binding constants that were measured, or follow from measured constants, ωB97M-V's values with 12 outer waters were 2.5 powers of ten off on average (50% of their mean size), with a mean error of +1.8. The other methods' average misses were: PBE0-D3(BJ) 3.3, r²SCAN-D4 2.9, CCSD(T) 2.5 (on 131). Between like-charged cases that differ only in the ion or the ligand, the 2741 changes were off by 67% of their measured mean size, and 92% of the 1754 of a power of ten or more had the right sign. Within one oxidation state, the 2708 changes were off by 67% of their measured mean size, and 92% of the 1736 of a power of ten or more had the right sign. The check of ωB97M-V, whose marks were 2 powers of ten, 50% and 85%, was missed. For the 270 with a ligand that we class, like this one, as binding by one donor, the mean error was +0.3, with a standard deviation of 1.9. For the 137 with this case's charges, the mean error was +1.3, with a standard deviation of 2.0. For the 9 with this ligand, the mean error was −0.7, with a standard deviation of 1.3. Too few have this ion to give an error for those.", "scatter": "Independent searches of one solute's outer waters scatter by about 6 kJ/mol, which here is a standard deviation of about 1.5 in the value.", "log₁₀ K of binding": {"ωB97M-V": 0.3, "PBE0-D3(BJ)": 1.1, "r²SCAN-D4": 0.6}, "agreement": "The 3 methods agree in sign, and span 0.8. They share the structures and the model of the water, whose errors aren't in that spread."}, {"model": "with no outer waters", "equation": "[RuBr(H₂O)₅]²⁺ + Br⁻ ⇌ [RuBr₂(H₂O)₄]⁺ + H₂O", "known_error": "Against 553 binding constants that were measured, or follow from measured constants, ωB97M-V's values with no outer waters were 9.3 powers of ten off on average (185% of their mean size), with a mean error of +9.3. The other methods' average misses were: PBE0-D3(BJ) 10.0, r²SCAN-D4 10.1, LC-ωPBE-D3(BJ) 10.4, CCSD(T) 9.1 (on 188). Between like-charged cases that differ only in the ion or the ligand, the 2741 changes were off by 121% of their measured mean size, and 93% of the 1754 of a power of ten or more had the right sign. Within one oxidation state, the 2708 changes were off by 120% of their measured mean size, and 93% of the 1736 of a power of ten or more had the right sign. The check of ωB97M-V, whose marks were 2 powers of ten, 50% and 85%, was missed. For the 270 with a ligand that we class, like this one, as binding by one donor, the mean error was +6.9, with a standard deviation of 5.1. For the 137 with this case's charges, the mean error was +7.7, with a standard deviation of 4.2. For the 9 with this ligand, the mean error was +8.0, with a standard deviation of 1.6. Too few have this ion to give an error for those.", "log₁₀ K of binding": {"ωB97M-V": 10.6, "PBE0-D3(BJ)": 12.1, "r²SCAN-D4": 12.1, "LC-ωPBE-D3(BJ)": 10.9}, "agreement": "The 4 methods agree in sign, and span 1.5, or 14% of ωB97M-V's value. They share the structures and the model of the water, whose errors aren't in that spread.", "in_another_continuum": {"ωB97M-V in C-PCM": 12.2}}], "free_energy's_parts_kJ_per_mol": {"ωB97M-V energy in a vacuum": -908.2, "ωB97M-V SMD solvation": 860.5, "B3LYP-D4 nuclear motion, with spin and symmetry": -12.9, "total with no outer waters": -60.5, "ωB97M-V change to the model with outer waters": 59.0, "total with 12 outer waters": -1.5}, "species": [{"species": "[RuBr(H₂O)₅]²⁺", "spin": "doublet", "spins_tried": ["doublet"], "ωB97M-V_⟨S²⟩": 0.754, "coordination_number": 6, "shape": "octahedral", "opposite_each_other": ["Br and H₂O", "H₂O and H₂O", "H₂O and H₂O"], "bonds_to_the_centre": [{"donor": "Br", "B3LYP-D4_lengths_Å": [2.456], "ωB97M-V_bond_orders": [0.72]}, {"donor": "H₂O", "B3LYP-D4_lengths_Å": [2.044, 2.046, 2.091, 2.096, 2.096], "ωB97M-V_bond_orders": [0.4, 0.4, 0.34, 0.31, 0.34]}], "ωB97M-V_charges_e": {"Ru": 1.3, "Br": -0.47, "H₂O, on average": 0.23}, "ωB97M-V_spin_on_the_centre": 0.91, "most_positive_proton": {"on": "O", "ωB97M-V_charge_e": 0.456, "B3LYP-D4_bond_length_Å": 0.975}, "ωB97M-V_levels_eV": {"highest filled": -9.596, "lowest empty": -1.729}, "ωB97M-V_dipole_D": 17.62, "ωB97M-V_SMD_solvation_energy_kJ_per_mol": -1002.6, "B3LYP-D4_zero_point_energy_kJ_per_mol": 340.3, "symmetry_number": 4, "searched": {"relaxations by the learned potential": 396, "constitutions ranked by DFT": 9, "forms that DFT began to relax": 12}, "its_clusters_with_outer_waters": [{"hydrogen_bonds_given_to_the_outer_waters": 10, "hydrogen_bonds_taken_from_them": 1, "ωB97M-V_charge_on_them_e": 0.81, "B3LYP-D4_bonds_to_the_centre_Å": {"Br": [2.495], "H₂O": [2.038, 2.055, 2.057, 2.104, 2.122]}, "ωB97M-V_chemical_potential_less_that_with_no_outer_waters_kJ_per_mol": -75.1}]}, {"species": "Br⁻", "spin": "singlet", "ωB97M-V_most_negative_donor's_charge_e": -1.0, "ωB97M-V_levels_eV": {"highest filled": -8.432, "lowest empty": 1.622}, "ωB97M-V_dipole_D": 0.0, "ωB97M-V_SMD_solvation_energy_kJ_per_mol": -253.0, "B3LYP-D4_zero_point_energy_kJ_per_mol": 0.0, "symmetry_number": 1, "its_clusters_with_outer_waters": [{"hydrogen_bonds_given_to_the_outer_waters": 0, "hydrogen_bonds_taken_from_them": 4, "ωB97M-V_charge_on_them_e": -0.25, "ωB97M-V_chemical_potential_less_that_with_no_outer_waters_kJ_per_mol": -22.8}, {"hydrogen_bonds_given_to_the_outer_waters": 0, "hydrogen_bonds_taken_from_them": 5, "ωB97M-V_charge_on_them_e": -0.27, "ωB97M-V_chemical_potential_less_that_with_no_outer_waters_kJ_per_mol": -19.4}, {"hydrogen_bonds_given_to_the_outer_waters": 0, "hydrogen_bonds_taken_from_them": 4, "ωB97M-V_charge_on_them_e": -0.24, "ωB97M-V_chemical_potential_less_that_with_no_outer_waters_kJ_per_mol": -23.0}]}, {"species": "[RuBr₂(H₂O)₄]⁺", "spin": "doublet", "spins_tried": ["doublet"], "ωB97M-V_⟨S²⟩": 0.755, "coordination_number": 6, "shape": "octahedral", "opposite_each_other": ["Br and H₂O", "Br and H₂O", "H₂O and H₂O"], "bonds_to_the_centre": [{"donor": "Br", "B3LYP-D4_lengths_Å": [2.461, 2.466], "ωB97M-V_bond_orders": [0.7, 0.69]}, {"donor": "H₂O", "B3LYP-D4_lengths_Å": [2.105, 2.106, 2.116, 2.116], "ωB97M-V_bond_orders": [0.33, 0.33, 0.29, 0.29]}], "ωB97M-V_charges_e": {"Ru": 1.14, "Br, on average": -0.48, "H₂O, on average": 0.2}, "ωB97M-V_spin_on_the_centre": 0.91, "most_positive_proton": {"on": "O", "ωB97M-V_charge_e": 0.448, "B3LYP-D4_bond_length_Å": 0.973}, "ωB97M-V_levels_eV": {"highest filled": -9.337, "lowest empty": -1.587}, "ωB97M-V_dipole_D": 14.19, "ωB97M-V_SMD_solvation_energy_kJ_per_mol": -364.3, "B3LYP-D4_zero_point_energy_kJ_per_mol": 272.3, "symmetry_number": 2, "searched": {"relaxations by the learned potential": 132, "constitutions ranked by DFT": 6, "forms that DFT began to relax": 7}, "B3LYP-D4_harmonic_wavenumbers_cm⁻¹": "56i 89 91 97 126 136 147 157 162 181 186 190 197 239 249 352 382 418 421 530 540 602 632 730 747 758 787 1589 1593 1597 1604 3696 3706 3710 3714 3764 3773 3786 3791", "B3LYP-D4_atoms_Å": "Ru 0.000 0.000 0.000; Br 2.243 0.340 -0.955; Br -0.076 2.151 1.203; O 0.737 -0.997 1.702; O -0.865 0.852 -1.720; O -0.110 -1.880 -0.966; O -1.933 -0.497 0.701; H 1.564 -1.488 1.550; H 0.924 -0.410 2.457; H -1.315 1.700 -1.558; H -0.212 1.041 -2.419; H -0.595 -1.878 -1.811; H -0.506 -2.585 -0.424; H -2.662 0.108 0.479; H -2.007 -0.685 1.653", "its_clusters_with_outer_waters": [{"hydrogen_bonds_given_to_the_outer_waters": 8, "hydrogen_bonds_taken_from_them": 3, "ωB97M-V_charge_on_them_e": 0.6, "B3LYP-D4_bonds_to_the_centre_Å": {"Br": [2.501, 2.539], "H₂O": [2.036, 2.066, 2.111, 2.136]}, "ωB97M-V_chemical_potential_less_that_with_no_outer_waters_kJ_per_mol": -46.8}], "the_first_cluster's_B3LYP-D4_atoms_Å": "Ru 0.000 0.000 0.000; Br 1.971 -0.115 -1.534; Br 0.774 2.170 1.068; O 0.956 -1.074 1.442; O -1.071 1.046 -1.424; O -0.638 -1.865 -0.823; O -1.783 0.030 1.130; H 0.961 -2.080 1.383; H 0.806 -0.812 2.386; H -1.762 1.697 -1.078; H -1.537 0.452 -2.060; H -1.269 -1.716 -1.571; H -1.127 -2.415 -0.140; H -2.013 0.919 1.529; H -1.829 -0.623 1.883; O 0.975 -3.711 1.306; H 1.236 -3.863 0.367; H 0.012 -3.876 1.298; O -5.418 1.614 -0.989; H -6.118 1.929 -0.396; H -5.800 1.662 -1.880; O -1.840 -3.374 1.017; H -2.774 -3.479 0.707; H -1.898 -2.840 1.838; O -4.393 -3.375 0.024; H -5.087 -3.531 0.681; H -4.399 -2.400 -0.136; O -2.356 2.409 2.141; H -1.452 2.734 2.299; H -2.812 2.375 3.020; O -4.008 -0.717 -0.476; H -3.262 -0.421 0.091; H -4.583 0.071 -0.596; O -3.654 2.259 4.534; H -4.456 1.719 4.458; H -3.124 1.811 5.212; O -1.865 -1.643 3.206; H -2.627 -1.527 3.794; H -1.084 -1.278 3.682; O -2.881 2.755 -0.571; H -2.807 2.741 0.408; H -3.778 2.400 -0.758; O -2.412 -0.975 -2.625; H -3.162 -0.934 -1.977; H -2.766 -1.283 -3.472; O 1.326 -3.794 -1.447; H 0.682 -3.053 -1.409; H 0.824 -4.540 -1.809; O 0.446 -0.404 4.010; H 1.074 -0.710 4.684; H 0.374 0.556 4.138"}], "run_times": ["a search by a learned potential (OrbMol-v2, with a cheap continuum), with single points by B3LYP-D4 in C-PCM water in PySCF, 3 runs (3 to 20 atoms): 18 to 179 s each on 8 vCPUs (AMD EPYC).", "relaxation of the likeliest forms by B3LYP-D4 in C-PCM water, in PySCF, 4 runs (17 to 20 atoms): 201 to 1,458 s each on 8 vCPUs (AMD EPYC, Intel Xeon).", "a search by a learned potential (OrbMol-v2, with a cheap continuum), with single points and forces by B3LYP-D4 in C-PCM water in PySCF, 2 runs (18 to 20 atoms): 286 to 447 s each on 8 vCPUs (AMD EPYC).", "relaxation of the likeliest forms by B3LYP-D4 in C-PCM water, in PySCF (3 atoms): 17 s on 4 vCPUs (AMD EPYC).", "vibrations by B3LYP-D4 in C-PCM water, in PySCF (3 atoms): 5 s on 4 vCPUs (AMD EPYC).", "def2-TZVPD single points in PySCF, in four functionals in SMD water, and in ωB97M-V also in C-PCM and a vacuum, 8 runs (1 to 17 atoms): 11 to 649 s each on 4 vCPUs (AMD EPYC, Intel Xeon).", "vibrations by B3LYP-D4 in C-PCM water, in PySCF, 2 runs (15 to 17 atoms): 376 to 535 s each on 16 vCPUs (AMD EPYC, Intel Xeon).", "a search of outer waters by a learned potential (OrbMol-v2, with a cheap continuum), 5 runs (37 to 53 atoms): 426 to 818 s each on 32 vCPUs (AMD EPYC).", "relaxation with outer waters by B3LYP-D4 in C-PCM water, in PySCF, 5 runs (37 to 53 atoms): 309 to 1,912 s each on 16 vCPUs (AMD EPYC).", "vibrations with outer waters by B3LYP-D4 in C-PCM water, in PySCF, 9 runs (37 to 53 atoms): 790 to 2,618 s each on 32 vCPUs (AMD EPYC, Intel Xeon).", "def2-TZVPD single points in PySCF, in three functionals in SMD water, 2 runs (51 to 53 atoms): 1,382 to 1,801 s each on 16 vCPUs (AMD EPYC).", "single point by B3LYP-D4 in C-PCM water, in PySCF (1 atoms): 13 s on 4 vCPUs (AMD EPYC).", "def2-TZVPD single points in PySCF, in three functionals in SMD water, 3 runs (37 atoms): 606 to 923 s each on 8 vCPUs (AMD EPYC)."]}